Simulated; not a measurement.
{"material": "amorphous SiO₂/largely crystalline HfO₂ with an oxide layer of 50% In and 50% Zr", "family": "dipole layers between amorphous silica and largely crystalline hafnia", "design": {"dopant": "Zr", "codopant": "In", "share": 50}, "added_cations_1e14_per_cm2": {"In": 3.63, "Zr": 3.63}, "method": "Learned potentials made this structure. NEP89 quenched the two films, and PET-MAD relaxed them, and then, with every mass set to 25 u, melted the middle of the stack at 5000 K, held it at 3200 K for 4.5 ps, cooled it to 1400 K in 9 ps and then to 100 K, and relaxed it. r²SCAN at 500 eV (PAW, Γ point, dipole correction) then relaxed it for up to 12 steps, towards 0.12 eV/Å. Atoms tagged 0 stayed where the potentials put them, and those tagged 2 moved as one body. The undoped stacks' and crystalline oxides' values were calculated beforehand in the DFT code, with the same PAW files. A threshold shift is the vacuum step of a blank, which is the same stack with a layer of HfO₂, less this stack's.", "check_against_measurements": "This method missed its check: for six elements, differences between mean shifts were 0.32 V off, where 0.25 was allowed and predicting no change gives 0.44. That supports a large change's direction, and not its size. The other quantities are unchecked. No measured shift was compared for In. No measured shift was compared for Zr.", "limits": "There is no silicon channel, gate metal or fixed charge, and the layer was put at the interface by hand. The potentials have no explicit long-range electrostatics. PET-MAD's energies favour large dipoles more than r²SCAN's do, so it probably exaggerates differences between layers. The slab's free faces can set its gap. The melt's height is fixed by an assumed volume for each oxide, which the added thickness mostly repeats.", "note": "This is one small glass. Its step scatters from glass to glass by 0.6 to 1.2 V, depending on the layer, so only the mean of many is a prediction. A state's shares are as the DFT code divides it among the atoms, and another division would give other shares.", "zero_of_the_shifts": "The blank only adds HfO₂ to HfO₂, which should shift nothing, yet its vacuum step lies 0.26 ± 0.05 V from that of the stack with no layer, for an unknown cause. So the zero of these shifts is unsure by about that much, and those from the blank were mostly more negative than the measured ones. This layer's mean shift is negative from the blank and positive from the stack with no layer, so the calculation doesn't show which way it moves a threshold.", "threshold_shift_of_all_cells_V": {"mean": -0.121, "standard_error": 0.066, "cells": 128, "mean_from_the_stack_with_no_layer": 0.144}, "r2SCAN": {"vacuum_step_hafnia_less_silica_eV": 0.543, "slab_gap_eV": 1.704, "highest_filled_state_shares": {"O": 0.95, "Si": 0.0, "Hf": 0.03, "In": 0.01, "Zr": 0.0}, "lowest_empty_state_shares": {"O": 0.52, "Si": 0.05, "Hf": 0.0, "In": 0.42, "Zr": 0.01}, "threshold_shift_V": -2.165, "largest_force_left_eV_per_angstrom": 0.116, "dopants": {"In": {"effective_coordination_number": 4.39, "oxygen_bond_angstrom": 2.135, "share_of_its_oxygens_on_Si": 0.41, "share_of_its_oxygens_on_Hf": 0.53}, "Zr": {"effective_coordination_number": 5.6, "oxygen_bond_angstrom": 2.11, "share_of_its_oxygens_on_Si": 0.35, "share_of_its_oxygens_on_Hf": 0.65}}, "Si_O_Si_bridges": 40, "oxygens_on_one_Si": 16, "O_O_bonds": 0}, "structure_from_the_learned_potentials": {"cell_angstrom": [10.5, 10.5, 29.0], "elements": "O Si O Si O O O Si Si Si Si O O O O O O O Si O O O O O O O O Si Si O O O Si Si Si Si O O O O O Si O Si Si O O Si O O O Si Si Si O O Si O O O O O O O O O O Si Si O O Si O O O O Hf O Hf O Hf O O O O O O O Hf O O O O Hf O Hf Hf Hf Hf Hf O O O O O O O O Hf Hf O O O O O O O O Hf Hf O O Hf O Hf O O Hf O Hf O Hf O O Hf O Hf O Hf Hf O Hf O O O O O In O O O In O O O In O O Zr O O O Zr Zr Zr In", "tags": "1110001101110111100011001101110100101100111100011110000000010000010000011221121111111212211212212211222212111121112221121222222221121121221211221111111111111111111111", "positions_angstrom": [[6.169, 6.798, 13.591], [1.456, 1.247, 12.183], [5.685, 4.832, 11.747], [8.991, 2.382, 6.425], [5.299, 9.043, 7.324], [9.316, 6.219, 5.339], [3.991, 5.646, 17.16], [8.939, 2.43, 11.685], [4.609, 7.704, 7.907], [0.882, 5.564, 10.242], [6.203, 3.229, 15.998], [2.031, 9.465, 9.771], [9.418, 9.768, 7.686], [8.715, 4.015, 12.116], [7.057, 5.443, 9.779], [1.75, 6.938, 9.949], [4.428, 5.026, 9.623], [3.86, 3.095, 8.212], [1.38, 1.75, 6.784], [6.755, 5.609, 5.332], [10.452, 1.846, 11.839], [4.308, 7.79, 9.534], [10.026, 8.776, 5.338], [5.055, 3.831, 6.073], [5.892, 3.584, 17.538], [8.43, 1.844, 10.232], [8.08, 2.36, 7.779], [2.796, 8.121, 10.282], [1.661, 3.106, 14.508], [9.216, 7.235, 12.429], [10.437, 7.407, 7.537], [6.191, 2.908, 9.645], [5.292, 5.45, 6.005], [2.692, 6.386, 6.356], [2.461, 0.54, 9.412], [8.342, 5.941, 8.965], [7.061, 10.338, 14.262], [9.831, 5.636, 9.657], [0.071, 2.704, 6.697], [8.96, 0.892, 5.72], [1.814, 4.346, 9.663], [8.392, 0.514, 13.662], [0.884, 5.365, 11.815], [8.807, 8.522, 11.51], [9.948, 10.167, 6.188], [8.339, 5.241, 7.524], [8.464, 3.611, 5.506], [7.304, 1.791, 9.066], [7.16, 8.39, 11.436], [8.93, 9.707, 12.708], [7.775, 2.914, 15.738], [4.161, 2.634, 6.69], [5.199, 0.071, 7.839], [8.218, 5.172, 5.905], [0.951, 0.298, 6.186], [2.693, 2.35, 6.018], [10.4, 7.28, 5.906], [2.547, 5.174, 7.449], [3.906, 0.121, 8.817], [9.756, 8.794, 10.173], [8.208, 7.57, 8.806], [5.4, 6.366, 7.372], [3.919, 6.022, 5.322], [6.625, 0.3, 8.547], [1.715, 1.569, 8.347], [2.365, 1.318, 10.812], [4.995, 1.237, 6.713], [9.597, 8.398, 8.536], [3.162, 4.442, 8.777], [3.12, 7.67, 7.25], [1.366, 6.71, 5.504], [5.853, 4.414, 10.168], [6.95, 8.07, 19.249], [1.793, 9.634, 23.674], [1.794, 6.136, 23.678], [2.548, 4.376, 14.876], [4.806, 4.266, 19.034], [1.792, 2.633, 23.674], [5.19, 0.102, 15.918], [8.781, 8.297, 15.635], [1.934, 0.454, 16.964], [0.052, 6.271, 19.969], [3.371, 7.318, 14.921], [5.205, 6.061, 19.962], [3.245, 3.128, 19.087], [4.198, 4.386, 21.665], [5.193, 8.133, 17.486], [9.448, 4.392, 21.663], [2.944, 7.884, 23.25], [9.489, 0.97, 14.714], [0.49, 6.412, 14.859], [9.452, 7.884, 21.665], [2.853, 7.874, 19.144], [2.941, 0.884, 23.247], [6.719, 0.886, 21.861], [0.987, 7.965, 18.739], [0.358, 9.634, 22.145], [5.609, 6.136, 22.149], [2.329, 5.991, 15.988], [4.775, 7.987, 19.423], [9.445, 0.89, 21.662], [1.473, 4.386, 21.86], [9.484, 9.638, 23.613], [9.482, 2.638, 23.614], [5.208, 9.978, 19.952], [9.486, 6.136, 23.62], [0.293, 2.71, 20.071], [5.354, 1.979, 15.412], [9.448, 6.344, 16.403], [9.457, 4.104, 19.357], [6.723, 4.387, 21.859], [3.254, 10.252, 15.289], [8.476, 10.165, 18.979], [1.842, 0.708, 19.005], [4.194, 0.885, 21.664], [7.045, 6.135, 23.677], [4.235, 9.637, 23.622], [7.973, 5.396, 19.638], [8.596, 7.186, 19.896], [8.19, 0.886, 23.246], [0.27, 9.445, 20.032], [4.235, 6.133, 23.618], [8.194, 7.885, 23.249], [1.478, 7.885, 21.858], [2.941, 4.383, 23.248], [7.042, 2.638, 23.675], [6.725, 7.884, 21.86], [5.605, 2.637, 22.148], [7.044, 9.634, 23.675], [9.701, 2.516, 16.026], [1.207, 9.176, 17.144], [5.606, 9.634, 22.149], [6.615, 0.123, 17.294], [7.909, 1.719, 12.712], [0.356, 2.636, 22.145], [5.534, 2.456, 19.965], [8.192, 4.386, 23.248], [1.47, 0.885, 21.858], [10.12, 0.842, 19.385], [0.358, 6.137, 22.149], [7.26, 6.569, 16.757], [3.678, 1.234, 19.529], [4.2, 7.891, 21.667], [4.232, 2.635, 23.617], [8.469, 2.391, 19.164], [0.918, 6.413, 17.324], [1.463, 2.106, 15.76], [7.006, 4.732, 13.416], [3.461, 8.089, 11.819], [9.282, 7.667, 18.067], [0.081, 3.644, 14.385], [6.91, 0.98, 19.255], [2.143, 2.336, 13.176], [8.505, 5.676, 14.565], [6.036, 8.607, 15.381], [5.461, 7.159, 11.654], [9.653, 4.376, 17.268], [10.367, 1.238, 17.42], [5.424, 6.659, 16.002], [1.49, 10.236, 12.754], [5.819, 4.568, 15.101], [3.968, 0.657, 17.587], [7.599, 8.301, 14.088], [7.432, 8.732, 17.421], [10.122, 5.497, 13.323], [2.701, 8.955, 13.801]]}, "structure_after_r2SCAN": {"cell_angstrom": [10.5, 10.5, 29.0], "elements": "O Si O Si O O O Si Si Si Si O O O O O O O Si O O O O O O O O Si Si O O O Si Si Si Si O O O O O Si O Si Si O O Si O O O Si Si Si O O Si O O O O O O O O O O Si Si O O Si O O O O Hf O Hf O Hf O O O O O O O Hf O O O O Hf O Hf Hf Hf Hf Hf O O O O O O O O Hf Hf O O O O O O O O Hf Hf O O Hf O Hf O O Hf O Hf O Hf O O Hf O Hf O Hf Hf O Hf O O O O O In O O O In O O O In O O Zr O O O Zr Zr Zr In", "tags": "1110001101110111100011001101110100101100111100011110000000010000010000011221121111111212211212212211222212111121112221121222222221121121221211221111111111111111111111", "positions_angstrom": [[6.044, 6.55, 13.492], [1.338, 0.988, 12.153], [5.665, 4.623, 11.69], [8.991, 2.382, 6.425], [5.299, 9.043, 7.324], [9.316, 6.219, 5.339], [3.785, 5.354, 17.019], [8.882, 2.246, 11.638], [4.609, 7.704, 7.907], [0.869, 5.519, 10.221], [5.925, 2.91, 15.824], [2.004, 9.393, 9.634], [9.418, 9.768, 7.686], [8.672, 3.825, 12.013], [7.048, 5.412, 9.748], [1.722, 6.882, 9.865], [4.445, 5.028, 9.59], [3.86, 3.095, 8.212], [1.38, 1.75, 6.784], [6.755, 5.609, 5.332], [10.364, 1.616, 11.793], [4.288, 7.768, 9.514], [10.026, 8.776, 5.338], [5.055, 3.831, 6.073], [5.655, 3.223, 17.376], [8.433, 1.698, 10.164], [8.08, 2.36, 7.779], [2.75, 8.068, 10.224], [1.442, 2.822, 14.493], [9.113, 7.041, 12.309], [10.437, 7.407, 7.537], [6.194, 2.864, 9.562], [5.292, 5.45, 6.005], [2.692, 6.386, 6.356], [2.436, 0.485, 9.388], [8.342, 5.941, 8.965], [6.852, 10.116, 14.077], [9.825, 5.599, 9.627], [0.071, 2.704, 6.697], [8.96, 0.892, 5.72], [1.809, 4.304, 9.641], [8.184, 0.31, 13.523], [0.882, 5.324, 11.79], [8.704, 8.35, 11.436], [9.948, 10.167, 6.188], [8.339, 5.241, 7.524], [8.464, 3.611, 5.506], [7.304, 1.752, 9.039], [7.056, 8.19, 11.315], [8.774, 9.521, 12.606], [7.502, 2.656, 15.454], [4.161, 2.634, 6.69], [5.199, 0.071, 7.839], [8.218, 5.172, 5.905], [0.951, 0.298, 6.186], [2.693, 2.35, 6.018], [10.4, 7.28, 5.906], [2.547, 5.174, 7.449], [3.906, 0.121, 8.817], [9.742, 8.73, 10.17], [8.208, 7.57, 8.806], [5.4, 6.366, 7.372], [3.919, 6.022, 5.322], [6.625, 0.3, 8.547], [1.715, 1.569, 8.347], [2.295, 1.168, 10.82], [4.995, 1.237, 6.713], [9.597, 8.398, 8.536], [3.162, 4.442, 8.777], [3.12, 7.67, 7.25], [1.366, 6.71, 5.504], [5.866, 4.349, 10.115], [6.636, 7.65, 19.039], [1.463, 9.206, 23.484], [1.464, 5.708, 23.488], [2.33, 4.089, 14.857], [4.519, 3.872, 18.857], [1.461, 2.206, 23.484], [4.877, -0.222, 15.816], [8.572, 8.04, 15.518], [1.607, 0.058, 16.809], [-0.289, 5.839, 19.787], [3.163, 6.998, 14.771], [4.9, 5.658, 19.78], [2.95, 2.744, 18.855], [3.868, 3.959, 21.475], [4.897, 7.855, 17.28], [9.117, 3.964, 21.473], [2.613, 7.457, 23.06], [9.304, 0.732, 14.556], [0.303, 6.193, 14.754], [9.121, 7.456, 21.475], [2.566, 7.445, 18.916], [2.61, 0.457, 23.057], [6.388, 0.459, 21.671], [0.683, 7.557, 18.617], [0.027, 9.206, 21.955], [5.278, 5.708, 21.959], [2.114, 5.72, 15.921], [4.483, 7.574, 19.222], [9.114, 0.463, 21.472], [1.143, 3.959, 21.67], [9.154, 9.21, 23.423], [9.152, 2.211, 23.424], [4.904, 9.553, 19.774], [9.156, 5.708, 23.43], [-0.025, 2.3, 19.879], [5.067, 1.65, 15.274], [9.205, 6.02, 16.28], [9.131, 3.705, 19.212], [6.392, 3.96, 21.669], [2.933, 9.945, 15.158], [8.161, 9.746, 18.808], [1.509, 0.33, 18.827], [3.864, 0.458, 21.474], [6.715, 5.708, 23.487], [3.905, 9.209, 23.432], [7.635, 4.987, 19.444], [8.254, 6.769, 19.724], [7.859, 0.459, 23.056], [-0.038, 9.045, 19.851], [3.905, 5.706, 23.428], [7.864, 7.457, 23.059], [1.148, 7.458, 21.668], [2.61, 3.956, 23.058], [6.711, 2.21, 23.486], [6.395, 7.457, 21.67], [5.274, 2.209, 21.958], [6.714, 9.207, 23.485], [9.436, 2.226, 15.921], [0.928, 8.755, 17.0], [5.276, 9.207, 21.959], [6.339, -0.175, 17.139], [7.76, 1.546, 12.577], [0.025, 2.209, 21.955], [5.208, 2.047, 19.78], [7.862, 3.959, 23.058], [1.139, 0.458, 21.668], [9.812, 0.437, 19.207], [0.027, 5.709, 21.959], [7.017, 6.28, 16.542], [3.344, 0.855, 19.361], [3.87, 7.464, 21.477], [3.901, 2.208, 23.427], [8.154, 1.985, 18.978], [0.64, 5.988, 17.219], [1.187, 1.843, 15.746], [6.866, 4.418, 13.404], [3.37, 7.969, 11.756], [9.004, 7.293, 17.921], [-0.113, 3.385, 14.286], [6.594, 0.572, 19.131], [1.997, 2.01, 13.217], [8.357, 5.416, 14.416], [5.815, 8.377, 15.217], [5.356, 6.982, 11.601], [9.339, 4.024, 17.111], [10.019, 0.823, 17.228], [5.178, 6.393, 15.822], [1.324, 9.94, 12.592], [5.526, 4.276, 14.962], [3.65, 0.262, 17.444], [7.414, 8.092, 13.984], [7.184, 8.432, 17.282], [9.997, 5.272, 13.215], [2.425, 8.617, 13.705]]}, "run_times": ["melt and quench of 2 cells with the learned potential PET-MAD, 64 runs (166 atoms): 2,356 to 4,833 s each on 4 vCPUs (AMD EPYC, Intel Xeon).", "r²SCAN relaxation, 128 runs (166 atoms): 92 to 1,070 s each on 16 vCPUs (AMD EPYC, Intel Xeon).", "HSE06 single point, 4 runs (166 atoms): 469 to 972 s each on 16 vCPUs (AMD EPYC, Intel Xeon)."]}